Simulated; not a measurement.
{"formula": "Y2Pd14B5", "space_group": "I4_1/amd", "property": "relaxed structure and formation energy", "method": {"name": "r²SCAN", "program": "dft", "known_error": "On alloys and other crystals with few anions or none in our tests, it missed measured formation enthalpies by 0.05 eV per atom and volumes by 1.5% on average. Its competing phases and elements may have used any of our builds. Put on one zero, their energies agreed within 0.13 meV per atom in nine of ten, but about one magnetic run in fifty ended in another state."}, "notes": ["The hull is built from a list of measured and predicted phases of these elements, in the same method. Most of those were relaxed by a learned potential and then loosely by DFT, which in a few left the potential's cell as it was.", "In our tests the cohesive energies of 22 transition metals missed by 0.4 eV per atom on average, and a compound carries its elements' errors in proportion.", "The states at the Fermi level are averaged over about 0.1 eV.", "A label such as Pd1 counts that element's sites, in the structure's order.", "Our list of phases has no other structure of this formula, so none was compared."], "values": {"formation_energy_eV_per_atom": -0.47, "energy_above_hull_meV_per_atom": 51, "cohesive_energy_eV_per_atom": 5.07, "band_gap_eV": 0.0, "states_at_fermi_level_per_eV_per_atom": 0.33, "unenhanced_sommerfeld_coefficient_mJ_per_K2_per_mol_of_atoms": 0.77, "density_g_per_cm3": 9.89, "volume_Å3_per_atom": 13.77, "magnetic_order": "none", "dimensions_of_bonding": 3, "is_polar": false, "nearest_neighbours_Å": {"Pd–B": 2.18, "Y–Pd": 2.76}, "neighbours": {"Y": "14 Pd at 2.76 to 3.41 Å and 4 B at 3.11 Å", "Pd1": "4 B (2 at 2.38 and 2 at 2.96 Å, the nearest two 180° apart), 8 Pd (4 at 2.68 and 4 at 2.73 Å) and 2 Y at 3.41 Å", "Pd2": "3 B (1 at 2.18 and 2 at 2.35 Å), 10 Pd at 2.68 to 3.15 Å and 2 Y at 3.06 Å", "Pd3": "2 B at 2.18 Å (142° apart), 7 Pd at 2.73 to 2.94 Å and 2 Y at 2.96 and 3.02 Å", "Pd4": "2 B at 2.19 Å (105° apart), 9 Pd at 2.66 to 3.00 Å and 2 Y at 2.76 and 3.04 Å", "B1": "12 Pd (4 at 2.18, 4 at 2.96 and 4 at 3.02 Å)", "B2": "7 Pd at 2.18 to 2.38 Å and 2 Y at 3.11 Å"}, "lowest_mixture_of_other_formulas": [{"formula": "Pd2B", "space_group": "Pnnm", "share_of_atoms": 0.571, "formation_energy_eV_per_atom": -0.277, "structure_is_from": "the Materials Project"}, {"formula": "Y2Pd6B", "space_group": "R-3m", "share_of_atoms": 0.429, "formation_energy_eV_per_atom": -0.847, "structure_is_from": "Alexandria"}], "energy_above_that_mixture_meV_per_atom": 51}, "measured": ["Measured at an unlisted temperature: a = 8.484 Å and c = 16.490 Å (Salamakha et al., Journal of Alloys and Compounds, 2003; COD 1511555). The relaxed volume is 2.6% smaller. In the measured cell, the relaxed fractional coordinates put every atom within 0.30 Å of its measured place. One B atom's nearest neighbours in the measured crystal include Pd at 2.54 Å, and in the relaxed one those two lie 2.18 Å apart.", "Measured: volume 14.13 Å³/atom (diffraction)."], "structure": {"origin_choice": 2, "cell": {"a": 8.235, "c": 17.052}, "sites": [["Y", "8e", 0, 0.25, 0.1592], ["Pd", "8c", 0, 0, 0], ["Pd", "16g", 0.187, 0.437, 0.875], ["Pd", "16h", 0, 0.037, 0.7305], ["Pd", "16h", 0, 0.0813, 0.4325], ["B", "4a", 0, 0.75, 0.125], ["B", "16f", 0.2894, 0, 0]], "relaxed_in": "r²SCAN", "before_relaxation": {"source": "a measured one from the Crystallography Open Database", "space_group": "I4_1/amd", "origin_choice": 2, "cell": {"a": 8.484, "c": 16.49}, "sites": [["Y", "8e", 0, 0.25, 0.1527], ["Pd", "8c", 0, 0, 0], ["Pd", "16g", 0.2118, 0.4618, 0.875], ["Pd", "16h", 0, 0.0336, 0.7397], ["Pd", "16h", 0, 0.0875, 0.4339], ["B", "4a", 0, 0.75, 0.125], ["B", "16f", 0.2932, 0, 0]]}}, "notes_on_the_results": {"notes": ["DFT reaches this structure both by itself and after a learned potential has taken the relaxation's first steps. No distortion of lower symmetry was looked for, except any that an order of spins or orbitals brings, so the crystal may be unstable against one.", "The formation energy is relative to hcp Y (ferromagnetic in r²SCAN, unlike the real metal; the moments lower that metal by about 40 meV per Y atom), fcc Pd (ferromagnetic in r²SCAN, unlike the real metal; the moments lower that metal by about 10 meV per Pd atom) and α-rhombohedral B.", "The relaxed crystal is itself among the listed phases, one from the Materials Project, and the Materials Project or the COD lists a sample in its space group.", "No lower state came from starting with parallel spins."]}, "run_times": {"relaxation_and_ground_state": ["The learned potential PET-MAD, first guess at the structure, which DFT may not use (42 atoms): 16 s on 4 vCPUs (AMD EPYC).", "r²SCAN single point, 2 runs (42 atoms, 16 k-points, spin-polarised): 47 to 48 s each on 4 vCPUs (AMD EPYC).", "r²SCAN single point, 4 runs (42 atoms): from 12 s (75 k-points, light settings) to 20 s (75 k-points, spin-polarised, light settings) on 16 vCPUs (AMD EPYC), summing to 72 s.", "r²SCAN relaxation, 2 runs (42 atoms, 5 steps): 24 s (32 k-points) and 29 s (75 k-points) on 16 vCPUs (AMD EPYC).", "r²SCAN single point with band energies (42 atoms, 75 k-points, bands at 61 k-points): 35 s on 16 vCPUs (AMD EPYC).", "Together these used 50 vCPU-minutes."]}}